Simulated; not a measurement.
{"formula": "TiNI", "space_group": "Pmmn", "property": "spin–orbit splittings at the band edges", "method": {"name": "r²SCAN with spin–orbit coupling", "program": "dft", "known_error": "In our tests on 11 semiconductors with no atom heavier than tellurium, r²SCAN's split-off energies were typically 5% under the measured ones (in Carrier and Wei, arXiv:cond-mat/0403409), while its gaps are usually too narrow, and its spin splittings have had only one test against measurement (Sakano et al., arXiv:1205.3005)."}, "notes": ["The bands, and so the gap, were made self-consistent with spin–orbit coupling, with no atom moved."], "caution": "The crystal's structure or ground state is in some doubt; see the notes after the results.", "structure": {"origin_choice": 2, "cell": {"a": 3.521, "b": 3.928, "c": 9.026}, "sites": [["Ti", "2a", 0.25, 0.25, 0.0777], ["N", "2b", 0.25, 0.75, 0.0342], ["I", "2b", 0.25, 0.75, 0.6796]], "relaxed_in": "r²SCAN+rVV10", "starting_structure": "a measured one from the Crystallography Open Database"}, "values": {"r²SCAN_gap_without_the_coupling_eV": 0.07, "r²SCAN_gap_with_the_coupling_eV": 0.0}, "ground_state": {"method": "r²SCAN+rVV10", "program": "dft", "energy_above_hull_meV_per_atom": 0, "magnetic_order": "none"}, "notes_on_the_results": {"notes": ["With the coupling any gap is under 0.05 eV in this functional, so there are no band edges to tell of.", "HSE06 with the coupling keeps a gap, of 0.47 eV.", "The remaining notes are on the crystal's structure and ground state.", "In r²SCAN+rVV10, a gap as narrow as this crystal's is often half the real one, or less."]}, "run_times": {"this_property": ["r²SCAN single point, 2 runs (6 atoms): 8 s (80 k-points) and 13 s (720 k-points) on 4 vCPUs (AMD EPYC).", "r²SCAN single point with band energies (6 atoms, 336 k-points, bands at 303 k-points): 7 s on 16 vCPUs (AMD EPYC).", "r²SCAN single point with band energies, 2 runs (6 atoms, 336 k-points): 9 s (bands at 4 k-points) and 14 s (bands at 15 k-points) on 4 vCPUs (AMD EPYC).", "r²SCAN+SOC single point with band energies (6 atoms, 210 k-points, with a search for the band edges over many further k-points): 10 s on 16 vCPUs (AMD EPYC).", "Together these used 7.5 vCPU-minutes."]}}